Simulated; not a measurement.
{"formula": "Ba2Sc2O5", "space_group": "P4/mmm", "property": "lattice thermal conductivity", "of": {"temperature_K": 300}, "method": {"name": "the phonons' Boltzmann equation with three-phonon, four-phonon and isotope scattering, and wave-like tunnelling between branches, on forces from r²SCAN", "program": "The DFT code, phono3py 4.13 and FourPhonon 1.3, with our own scripts for the force constants", "known_error": "In our test of r²SCAN near 300 K on 7 crystals with such strongly damped phonons, it was typically a factor of 1.4 from the measured value, and mostly too low."}, "notes": ["The crystal is taken as perfectly ordered, and any mixing of its elements on one kind of site, as in a solid solution, would usually lower the conductivity, and greatly if their masses differ widely.", "The conductivity is a mean over directions, for the perfect lattice as it is at 0 K, whether or not that survives to this temperature.", "The force constants were fitted to the forces in 86 randomly displaced supercells, with Born charges found by perturbation theory with r²SCAN.", "The strongest bonds set the cubic forces' share, which says little of a loosely held atom.", "The carriers' medians are weighted by the heat that each mode carries, and that of the free path needn't be the product of the other two. These medians follow whichever modes still carry the heat, so more scattering can raise them.", "Branches are counted from the lowest at each wavevector.", "The phonons' mesh has 1,183 wavevectors, and a listed mode's share of the heat is that of all its equivalent wavevectors together. The modes nearest Γ also stand for the longer waves that the mesh misses, so their shares, and those of the lowest frequencies, depend on the mesh. The four-phonon rates are sampled at random, so the lifetime and share of a mode that is scattered mostly that way can be far off.", "Tunnelling between branches is in the conductivity, and is left out of the shares of the heat and of the medians.", "An element's sites are numbered in the order in which the structure lists them.", "Wavevectors q are in the reciprocal axes of the conventional cell.", "The remaining notes are on the crystal's structure and ground state.", "The gap in r²SCAN is typically 20 to 30% too narrow, by our tests."], "caution": "Some of these results are doubtful; see the notes after them.", "values": {"conductivity_W_per_m_K": 3.0, "conductivity_by_axis_W_per_m_K": {"a": 3.4, "b": 3.4, "c": 2.4}, "isotopically_pure_conductivity_W_per_m_K": 3.0, "conductivity_in_100_nm_grains_W_per_m_K": 2.5, "conductivity_by_axis_within_one_100_nm_grain_W_per_m_K": {"a": 2.8, "b": 2.8, "c": 2.0}, "frequency_below_which_heat_is_carried_in_100_nm_grains_cm-1": {"50%": 154, "90%": 395}, "percent_of_heat_by_the_lowest_three_branches_in_100_nm_grains": 39, "lattice_thermal_diffusivity_mm2_per_s": 1.4, "isochoric_heat_capacity_MJ_per_m3_K": 2.21, "heat_carriers": {"median_free_path_nm": 3.5, "median_speed_km_per_s": 2.9, "median_lifetime_ps": 1.7, "percent_of_heat_capacity_that_carries_half_the_heat": 3.9}, "frequency_below_which_heat_is_carried_cm-1": {"50%": 87, "90%": 361}, "percent_of_heat_by_frequency_cm-1": {"0 to 50": 33, "50 to 100": 20, "100 to 150": 6, "150 to 200": 6, "200 to 250": 10, "250 to 300": 7, "300 to 350": 8, "350 to 400": 3, "400 to 450": 3, "450 to 500": 1, "over 500": 4}, "percent_of_heat_by_branch": {"1": 12, "2": 21, "3": 16, "4": 2, "5": 1, "6": 2, "7 to 27": 45}, "modes_that_carry_the_most_heat": [{"branch": 2, "at": "q = (1/13, 0, 0)", "equivalent_wavevectors": 4, "frequency_cm-1": 26, "speed_km_per_s": 4.0, "lifetime_ps": 45, "percent_of_heat": 5.2}, {"branch": 3, "at": "q = (1/13, 0, 0)", "equivalent_wavevectors": 4, "frequency_cm-1": 35, "speed_km_per_s": 5.3, "lifetime_ps": 19, "percent_of_heat": 3.8}, {"branch": 2, "at": "q = (1/13, 0, 1/7)", "equivalent_wavevectors": 8, "frequency_cm-1": 32, "speed_km_per_s": 3.6, "lifetime_ps": 22, "percent_of_heat": 3.4}, {"branch": 3, "at": "q = (1/13, 1/13, 0)", "equivalent_wavevectors": 4, "frequency_cm-1": 58, "speed_km_per_s": 6.1, "lifetime_ps": 12, "percent_of_heat": 2.8}, {"branch": 1, "at": "q = (1/13, 0, 1/7)", "equivalent_wavevectors": 8, "frequency_cm-1": 26, "speed_km_per_s": 2.7, "lifetime_ps": 25, "percent_of_heat": 2.1}, {"branch": 1, "at": "q = (1/13, 0, 0)", "equivalent_wavevectors": 4, "frequency_cm-1": 19, "speed_km_per_s": 2.9, "lifetime_ps": 31, "percent_of_heat": 1.9}, {"branch": 3, "at": "q = (1/13, 1/13, 1/7)", "equivalent_wavevectors": 8, "frequency_cm-1": 64, "speed_km_per_s": 5.4, "lifetime_ps": 5.9, "percent_of_heat": 1.8}, {"branch": 3, "at": "q = (0, 0, 1/7)", "equivalent_wavevectors": 2, "frequency_cm-1": 32, "speed_km_per_s": 5.4, "lifetime_ps": 18, "percent_of_heat": 1.7}], "heat_capacity_weighted_anharmonic_linewidth_percent_of_frequency": 5.0, "cubic_forces_at_classical_thermal_displacements_percent_of_harmonic": 15, "four_phonon_percent_of_heat_carrying_phonons_scattering": 18, "tunnelling_percent_of_conductivity": 14}, "structure": {"cell": {"a": 4.143, "c": 8.227}, "sites": [["Ba", "1a", 0, 0, 0], ["Ba", "1b", 0, 0, 0.5], ["Sc", "2h", 0.5, 0.5, 0.2389], ["O", "1c", 0.5, 0.5, 0], ["O", "4i", 0, 0.5, 0.2791]], "relaxed_in": "r²SCAN", "starting_structure": "a calculated one from the Alexandria database"}, "ground_state": {"method": "r²SCAN", "program": "dft", "energy_above_hull_meV_per_atom": 48, "magnetic_order": "none"}, "notes_on_the_results": {"notes": ["The conductivity would be 23% higher without four-phonon scattering, and unchanged in the relaxation-time approximation.", "Our own correction for the longest sound waves, which phono3py's mesh samples poorly, gives 10% of the conductivity.", "The grains' walls are taken to scatter every phonon. The conductivity in grains includes 0.41 W/(m K) of tunnelling, which was calculated again with the walls' scattering added to the modes' widths. The values by axis within one grain include tunnelling.", "Tunnelling isn't calculated again for the mean values without four-phonon scattering and with one isotope of each element, but is held at 0.41 W/(m K).", "By the fitted force constants, the lowest optical mode at Γ is 78 cm⁻¹, moving the atoms mostly along c, with 57% of its kinetic energy on Ba (57% on Ba1), 31% on O (29% on O2) and 12% on Sc; and the lowest mode of the waves that double the cell, at X, is 38 cm⁻¹, moving the atoms mostly along c, with 95% of its kinetic energy on Ba (94% on Ba1). Under 40 cm⁻¹ the fit can be off by tens of cm⁻¹, and can hide a weak instability. A mode can be low because its atoms are heavy, so these shares needn't show which atom is held most loosely.", "At 300 K its phonons are strongly damped. Heat then also shifts their frequencies, which is left out, and can change the value by a third or more.", "A separate calculation of its harmonic spectrum, by frozen waves, found no imaginary mode at its own wavevectors.", "The remaining notes are on the crystal's structure and ground state.", "Another structure of this formula, one from the Materials Project in space group Pbam, lies 29 meV per atom below the crystal."]}, "run_times": {"this_property": ["Drawing of randomly displaced supercells: 1 s on 4 vCPUs (AMD EPYC).", "r²SCAN single point, 76 runs: from 13 s (27 atoms, 12 k-points) to 32 s (45 atoms, 2×2×2 k-mesh) on 4 vCPUs (AMD EPYC), summing to 27 min.", "r²SCAN single point, 14 runs: from 10 s (27 atoms, 36 k-points) to 18 s (45 atoms, 3×3×3 k-mesh) on 16 vCPUs (AMD EPYC), summing to 2.9 min.", "r²SCAN DFPT permittivity and Born charges with their ground state (9 atoms, 100 k-points, further k-points of its own for the field's response): 24 s on 4 vCPUs (AMD EPYC).", "phono3py and FourPhonon, phonon Boltzmann transport with three-phonon scattering and randomly sampled four-phonon processes, after a fit of force constants to given forces (9 atoms, 1,183 three-phonon q-points): 4.6 min on 16 vCPUs (AMD EPYC).", "Together these used 3.8 vCPU-hours."]}}